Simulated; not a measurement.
{"formula": "Na2CaUCl8", "space_group": "P2/m", "property": "refractive index and optical absorption", "method": {"name": "r²SCAN+U by independent particles, moved to HSE06's gap, without excitons, local fields, phonons or spin–orbit coupling", "program": "dft", "known_error": "We have no test on magnets, and in our tests on 54 other crystals with direct gaps over 1.2 eV, it missed the refractive index measured below the gap by 3% on average."}, "notes": ["In a magnet one shift for all transitions is crude, and those within an ion's own shell, which colour many such crystals, are missing. With uranium, spin–orbit coupling could lower the edge by anything from almost nothing to about 1.2 eV, and no value from this spectrum is corrected for that. If p, d or f levels of uranium form a band edge, spin–orbit coupling mixes them, which can brighten a weak or forbidden transition, though not one that parity forbids, and can shrink the spread between polarisations. r²SCAN+U misplaces the f levels of uranium, so the transitions from or to them are unreliable.", "Spin–orbit coupling, which is left out, splits a partly filled f shell, and may change the gap and this spectrum markedly.", "The onsets share the error of HSE06's gap. We have no test on such magnets, and in our tests on four magnetic dioxides of actinides HSE06 missed the measured gap by 0.3 eV on average.", "Coordinates of k are in the reciprocal axes of the conventional cell.", "The remaining notes are on the crystal's structure and ground state.", "The ground state's moments on uranium are the spins alone, without the orbital moments that spin–orbit coupling brings. The real moments on uranium, and their order, may be quite different, or they may vanish.", "In our tests on UO₂, CeO₂ and CeF₃, the gap in r²SCAN+U was about 1 to 3 eV too narrow (against the measured gaps in Chen and Kaltsoyannis, J. Phys. Chem. C 126, 11426, 2022; Lukens et al., Chemical Science, 2023; and Itoh et al., Journal of Luminescence, 2009).", "With spin–orbit coupling a gap in r²SCAN+U is usually too narrow, so it needn't be nearer the real one than the gap without.", "r²SCAN+U can choose the wrong magnetic order, or give one to a crystal that really has none."], "caution": "The crystal's structure or ground state is in some doubt; see the notes after the results.", "structure": {"cell": {"a": 6.322, "b": 8.321, "c": 6.528, "beta": 92.77}, "sites": [["Na", "2i", 0, 0.2343, 0], ["Ca", "1g", 0.5, 0, 0.5], ["U", "1h", 0.5, 0.5, 0.5], ["Cl", "2m", 0.2336, 0, 0.1793], ["Cl", "2n", 0.2339, 0.5, 0.1799], ["Cl", "4o", 0.2777, 0.2649, 0.6608]], "relaxed_in": "r²SCAN+U (U = 1 eV on uranium)", "starting_structure": "a calculated one from the Alexandria database"}, "values": {"refractive_index_at_long_wavelengths": 1.67, "electronic_permittivity": 2.78, "refractive_index_at_589_nm": 1.69, "refractive_index_at_589_nm_by_polarisation": {"at 37° from a": 1.66, "along b": 1.7, "at 40° from c": 1.71}, "birefringence_at_long_wavelengths": 0.044, "birefringence_at_589_nm": 0.049, "abbe_number": 35, "onset_of_direct_absorption_at_1_per_μm_eV": 3.82, "onset_above_band_gap_eV": 0.59, "onset_of_direct_absorption_at_10_per_μm_eV": 5.27, "direct_absorption_at_589_nm_per_μm": 0, "efficiency_of_an_ideal_solar_cell_0.5_μm_thick_by_direct_absorption_percent": 0.4}, "ground_state": {"method": "r²SCAN+U", "program": "dft", "energy_above_hull_meV_per_atom": 32, "magnetic_order": "ferromagnetic", "kind_of_order_is_decided_in_this_method": false}, "notes_on_the_results": {"notes": ["Every transition is moved up by 1.39 eV, which makes the least direct gap 3.26 eV, as in HSE06. The band gap in HSE06 is 3.23 eV, and without phonons nothing is absorbed between the two.", "The transition across r²SCAN+U's least direct gap, at the zone-boundary point k = (0.5, 0.5, −0.5), is forbidden or nearly so: its Kane energy 2|p|²/m is under 0.01 eV. No transition at that point up to 3.0 eV higher has a mean Kane energy of 1 eV.", "Direct absorption that is under 1 per μm, but can still matter in a thick piece, begins at the least direct gap of 3.26 eV.", "Some polarisation reaches 1 per μm at 3.44 eV, and each has done so by 3.82 eV. But they don't all reach it at once until 4.69 eV.", "Up to 10 eV, the mean ε₂, smoothed by 0.1 eV, has peaks of 0.42 at 4.9 eV, 1.4 at 6.0 eV, 1.1 at 6.8 eV and 3.3 at 8.6 eV.", "The remaining notes are on the crystal's structure and ground state.", "The magnetic order is undecided, since the lowest states are too close to rank with confidence."]}, "run_times": {"this_property": ["HSE06 single point with band energies, 2 runs (12 atoms, 24 k-points, bands at 5 k-points, spin-polarised): 4.1 to 8.4 min each on 16 vCPUs (Intel Xeon).", "PBEsol+U single point, 2 runs (12 atoms, 8 k-points, spin-polarised): 7 to 73 s each on 4 vCPUs (AMD EPYC).", "PBEsol+U search for the lowest filling of the orbitals (12 atoms, 8 k-points, spin-polarised, light settings): 84 s on 4 vCPUs (AMD EPYC).", "r²SCAN+U single point with independent-particle optics, 2 runs (12 atoms, 120 k-points, spin-polarised): 47 s (1 k-point for the optics, 40 empty bands) and 8.3 min (78 empty bands, k·p interpolation between the k-points) on 16 vCPUs.", "Together these used 6.0 vCPU-hours."]}}